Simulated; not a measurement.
{"formula": "CdScPuO6", "space_group": "P-31c", "property": "refractive index and optical absorption", "method": {"name": "r²SCAN by independent particles, moved to HSE06's gap, without excitons, local fields, phonons or spin–orbit coupling", "program": "dft", "known_error": "We have no test on magnets, and in our tests on 54 other crystals with direct gaps over 1.2 eV, it missed the refractive index measured below the gap by 3% on average."}, "notes": ["In a magnet one shift for all transitions is crude, and those within an ion's own shell, which colour many such crystals, are missing. With Pu, spin–orbit coupling could lower the edge by anything from almost nothing to about 1.2 eV, and no value from this spectrum is corrected for that. If p, d or f levels of Pu form a band edge, spin–orbit coupling mixes them, which can brighten a weak or forbidden transition, though not one that parity forbids, and can shrink the spread between polarisations. r²SCAN misplaces the f levels of Pu, so the transitions from or to them are unreliable.", "Spin–orbit coupling, which is left out, splits a partly filled f shell, and may change the gap and this spectrum markedly.", "The onsets share the error of HSE06's gap. We have no test on such magnets, and in our tests on four magnetic dioxides of actinides HSE06 missed the measured gap by 0.3 eV on average.", "The remaining notes are on the crystal's structure and ground state.", "A partly filled 5f shell has several states in r²SCAN, and a calculation can end in one that is up to 0.1 eV per atom above the lowest, with another gap and another ranking of the magnetic orders.", "r²SCAN puts the filled 5f levels of plutonium too high and the empty ones too low, so the real gap may be much wider than r²SCAN's, as it was by 1.5 to 2 eV in our tests of three dioxides.", "With spin–orbit coupling a gap in r²SCAN is usually too narrow, so it needn't be nearer the real one than the gap without.", "r²SCAN can choose the wrong magnetic order, or give one to a crystal that really has none."], "caution": "The crystal's structure or ground state is in some doubt; see the notes after the results.", "structure": {"cell": {"a": 5.469, "c": 9.318}, "sites": [["Cd", "2b", 0, 0, 0], ["Sc", "2c", "1/3", "2/3", 0.25], ["Pu", "2d", "2/3", "1/3", 0.25], ["O", "12i", 0.0149, 0.365, 0.6369]], "relaxed_in": "r²SCAN", "starting_structure": "a calculated one from the Alexandria database"}, "values": {"refractive_index_at_long_wavelengths": 2.27, "electronic_permittivity": 5.17, "refractive_index_at_589_nm": 2.41, "refractive_index_at_589_nm_by_polarisation": {"across c": 2.48, "along c": 2.24}, "birefringence_at_long_wavelengths": 0.209, "birefringence_at_589_nm": 0.241, "abbe_number": 11, "onset_of_direct_absorption_at_1_per_μm_eV": 3.08, "onset_above_band_gap_eV": 0.32, "onset_of_direct_absorption_at_10_per_μm_eV": 3.25, "direct_absorption_at_589_nm_per_μm": 0, "efficiency_of_an_ideal_solar_cell_0.5_μm_thick_by_direct_absorption_percent": 4.0}, "ground_state": {"method": "r²SCAN", "program": "dft", "energy_above_hull_meV_per_atom": 53, "magnetic_order": "ferromagnetic", "kind_of_order_is_decided_in_this_method": false}, "notes_on_the_results": {"notes": ["Every transition is moved up by 1.11 eV, which makes the least direct gap 2.86 eV, as in HSE06. The band gap in HSE06 is 2.76 eV, and without a phonon or the flip of a spin nothing is absorbed between the two.", "The transition across r²SCAN's least direct gap, at Γ, is weak: its Kane energy 2|p|²/m is 0.04 eV, as a mean over polarisations (0.00 across c and 0.11 along c). The first transition at that point whose mean Kane energy is 1 eV or more lies 1.34 eV higher.", "Some polarisation reaches 1 per μm at 2.93 eV, and at 3.10 eV all of them do, a spread of 0.17 eV. By axis, it is first reached at 3.10 eV across c and 2.93 eV along c.", "Up to 10 eV, the mean ε₂, smoothed by 0.1 eV, has peaks of 4.2 at 4.2 eV, 6.2 at 6.5 eV and 2.7 at 9.5 eV.", "Sunlight (AM1.5G) offers 3.4 mA/cm² above the band gap of 2.76 eV, of which a film 500 nm thick on a mirror, with no reflection at its front, absorbs 1.8 by direct transitions. With only the radiative loss of a perfect absorber with that gap, a film's efficiency would be 4.0%.", "The remaining notes are on the crystal's structure and ground state.", "The ground state's moments on plutonium are the spins alone, without the orbital moments that spin–orbit coupling brings. The real moments on plutonium, and their order, may be quite different, or they may vanish.", "The magnetic order is undecided, since the lowest states are too close to rank with confidence.", "The gap depends on the order: in r²SCAN and on the same k-points, another state, with opposed spins and no net moment, has a gap that is 0.09 eV wider."]}, "run_times": {"this_property": ["HSE06 single point with band energies, 2 runs (18 atoms, 48 k-points, bands at 2 k-points, spin-polarised): 2.2 to 3.1 min each on 16 vCPUs (Intel Xeon).", "PBEsol+U single point, 2 runs (18 atoms, 12 k-points, spin-polarised): 9 to 10 s each on 4 vCPUs (Intel Xeon).", "PBEsol+U search for the lowest filling of the orbitals (18 atoms, 12 k-points, spin-polarised, light settings): 1.7 min on 4 vCPUs (Intel Xeon).", "r²SCAN single point with independent-particle optics, 2 runs (18 atoms, 196 k-points, spin-polarised): 30 s (1 k-point for the optics, 60 empty bands) and 13 min (87 empty bands, k·p interpolation between the k-points) on 16 vCPUs (Intel Xeon).", "Together these used 5.2 vCPU-hours."]}}